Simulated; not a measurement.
{"formula": "LaYMg6", "space_group": "P-6m2", "property": "optical response and colour of a metal", "method": {"name": "r²SCAN", "program": "dft", "known_error": "In our tests on 21 metals, its reflectance near 633 nm missed the measured one by 4 percentage points in the median, but by 19 to 28 in copper, TiN and AuAl₂, and in an earlier test by 38 in VN."}, "notes": ["The spectrum is that of independent particles, without local fields or spin–orbit coupling. The free electrons' damping isn't calculated, but taken as 0.1 eV. The transitions between bands are smeared by 0.1 eV, and their lifetimes, which would smooth peaks and dips, are left out.", "A reflectance is a flat surface's at normal incidence, and the colour is that of its mirror reflection in daylight. They and ε are means over polarisations. The film is free-standing and has that mean ε, and the sunlight is AM1.5G. The sphere is far smaller than the wavelength, and a value for a range is a mean over photon energy.", "r²SCAN misplaces the f levels of La, so the transitions from or to them are unreliable.", "The lowest plasmon is taken as the first energy at which ε₁ rises through zero with an ε₂ under 2, or under 5 if that zero is sharp. The strongest peak of energy loss can lie far higher. Over 8 eV ε₁ often grazes zero, so the plasmon can be many eV wide, and another zero could have counted. Its energy hasn't been tested against measurement."], "caution": "The crystal's structure or ground state is in some doubt; see the notes after the results.", "structure": {"cell": {"a": 6.813, "c": 5.223}, "sites": [["La", "1a", 0, 0, 0], ["Y", "1d", "1/3", "2/3", 0.5], ["Mg", "3j", 0.5044, 0.4956, 0], ["Mg", "3k", 0.8251, 0.1749, 0.5]], "relaxed_in": "r²SCAN", "starting_structure": "a calculated one from the Alexandria database"}, "values": {"unscreened_plasma_energy_of_free_electrons_eV": 2.65, "least_unscreened_plasma_energy_over_polarisations_eV": 2.56, "polarisation_of_plasmon_and_onset": "none, as they are those of the mean ε", "lowest_plasmon_eV": 11.1, "interband_onset_eV": null, "reflectance_percent": {"450 nm": 58, "550 nm": 66, "633 nm": 65, "650 nm": 65}, "permittivity_at_633_nm": {"ε1": -11, "ε2": 20}, "interband_ε2": {"0.5 eV": 94, "0.75 eV": 56, "1 eV": 31, "1.25 eV": 26, "1.5 eV": 26, "2 eV": 19, "3 eV": 8.1, "5 eV": 5.4}, "plasmonic_quality_−ε1/ε2_at_633_nm": 0.53, "colour_CIELAB": {"L*": 85, "a*": -4, "b*": 6, "C*": 7}, "sunlight_absorbed_by_an_opaque_piece_percent": 35, "daylight_through_a_10_nm_film_percent": 27, "width_of_hyperbolic_range_eV": 0.0, "absorption_of_a_small_sphere_in_water_um2_per_um3": {"400 to 700 nm": 23, "700 to 1350 nm": 5.3}, "mean_interband_ε2_from_800_to_2500_nm": 42}, "ground_state": {"method": "r²SCAN", "program": "dft", "energy_above_hull_meV_per_atom": 40, "magnetic_order": "none"}, "notes_on_the_results": {"notes": ["The free electrons' plasma energy is 2.65 eV (2.7 across c and 2.6 along c). With the transitions between bands, the lowest plasmon lies at 11.10 eV, where the mean ε₁ rises through zero and ε₂, with the free electrons' part, is 0.17.", "Up to 8 eV, the mean ε₂ of the transitions between bands has a local peak of 7.1 at 4.3 eV. It is already over 1 at 0.3 eV, the lowest energy that is looked at, so no onset is given. A clear window, in which it stays under 1 just above the plasmon, is looked for only where the plasmon lies under 5 eV.", "At 633 nm, depending on the polarisation, it reflects 63% across c and 70% along c, a contrast of 7 points.", "Between 0.5 and 5 eV, a small sphere of it in water absorbs with its most prominent peak at 3.80 eV, where its cross-section for each volume is 71 μm² per μm³ and ε is −2.9 + 5.2i for the polarisation that absorbs most. By 5 eV that cross-section has risen further, to 94. The sphere's plasmon needs ε₁ near −3.5 and a small ε₂.", "From 1.12 eV to 1.58 eV, ε₁ is negative for one polarisation and positive for another. But to count as hyperbolic it has to be larger in size than ε₂ in both, and no such range is 0.05 eV wide. Within that stretch it comes nearest at 1.48 eV, where ε is −7.1 + 23i across c and 3.8 + 32i along c.", "The remaining notes are on the crystal's structure and ground state.", "Another structure of this formula, one from the Materials Project in space group R-3m, lies 36 meV per atom below the crystal."]}, "run_times": {"this_property": ["r²SCAN single point with independent-particle optics (8 atoms, 441 k-points, 117 bands, k·p interpolation between the k-points): 2.2 min on 4 vCPUs (Intel Xeon)."]}}